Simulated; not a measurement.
{"formula": "CeYCu2Si2", "space_group": "P-3m1", "property": "electric field gradients and quadrupole couplings", "method": {"name": "r²SCAN", "program": "dft", "known_error": "In our tests on 74 crystals, none a known magnet or with a U, 83 quadrupole couplings lay typically 10% from the measured ones, but small ones can be far off, and in four salts with nearly degenerate d orbitals Fe's Mössbauer splittings were mostly 1.6 to 3 times too large."}, "notes": ["The gradients are for atoms at rest. Vzz is the tensor's principal value of largest size. A coupling is the size of eQVzz/h, for the isotope's tabulated quadrupole moment Q (Stone, IAEA, INDC(NDS)-0833, 2021).", "Spin–orbit coupling is left out, which can move the gradients at and beside Ce. In our tests it moved some heavy elements' by next to nothing, and Bi's in Bi₂Se₃ by over half.", "The gradients are those of the magnetic state, whose order, uneven filling of the orbitals or slight distortion can give a site a gradient or an asymmetry that the structure's symmetry forbids. Where it makes a site's atoms differ, the largest is given. An NQR line leaves out the hyperfine field of that order, which would split it.", "The remaining notes are on the crystal's structure and ground state.", "r²SCAN leaves the 4f electron of trivalent Ce at the Fermi level, which can make an insulator a metal. A partly filled 4f shell has several states in r²SCAN, and a calculation can end in one that is up to 0.1 eV per atom above the lowest.", "r²SCAN can give a metal moments that are too large, or that the real one lacks, and can choose the wrong order."], "caution": "Some of these results are doubtful; see the notes after them.", "values": {"sites": {"Ce": {"Vzz_1e21_V_per_m2": null}, "Y": {"Vzz_1e21_V_per_m2": -1.7, "asymmetry": 0.0}, "Cu": {"Vzz_1e21_V_per_m2": 7.61, "asymmetry": 0.0, "Vzz_axis": "along c", "isotope": "63Cu", "quadrupole_coupling_size_MHz": 40.5, "highest_NQR_line_MHz": 20.2}, "Si": {"Vzz_1e21_V_per_m2": -0.04, "asymmetry": 0.0}}}, "structure": {"cell": {"a": 4.134, "c": 7.91}, "sites": [["Ce", "1a", 0, 0, 0], ["Y", "1b", 0, 0, 0.5], ["Cu", "2d", "1/3", "2/3", 0.2618], ["Si", "2d", "1/3", "2/3", 0.741]], "relaxed_in": "r²SCAN", "starting_structure": "a calculated one from the Open Quantum Materials Database"}, "ground_state": {"method": "r²SCAN", "program": "dft", "energy_above_hull_meV_per_atom": 0, "magnetic_order": "ferromagnetic", "kind_of_order_is_decided_in_this_method": false}, "notes_on_the_results": {"notes": ["In 10²¹ V/m², Vzz comes out as −2.07 (asymmetry 0.00) at Ce. That isn't given as a value, since the f shell may be partly filled, and this calculation can't be relied on for which of its orbitals are filled.", "By Löwdin's projections, Cu's d orbitals hold 9.68 electrons, and dxy + dx²−y² − (dxz + dyz)/2 − dz² is −0.05, with z along the axis of Vzz. These counts move charge from anions to cations, so they compare only between sites with like neighbours, and to about 0.03 electron. A positive imbalance makes Vzz more positive, but uneven p orbitals, which aren't counted, often outweigh it.", "At Y and Si, a coarser mesh of k-points may change the gradient by up to a quarter, or by 0.04 × 10²¹ V/m² where it is small.", "The remaining notes are on the crystal's structure and ground state.", "The magnetic order is undecided, since the lowest states are too close to rank with confidence."]}, "run_times": {"this_property": ["r²SCAN single point with electric field gradients, 2 runs (6 atoms, spin-polarised): 78 s (1,800 k-points) and 3.2 min (4,400 k-points) on 16 vCPUs (Intel Xeon).", "r²SCAN single point (6 atoms, 1,176 k-points, spin-polarised): 68 s on 16 vCPUs (Intel Xeon).", "Together these used 90 vCPU-minutes."]}}